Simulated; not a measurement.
{"series": "1.49 guests per nm² at the asymmetric 52.2° boundary (3 -4 0)/(2 -11 10) (Σ75) of IrAl (CsCl type)", "what_changes": "the guest", "about": "These values are gathered from the members' own records, and the series may have further members that aren't given here. A pair of members is compared in the methods that have both. The methods disagree on it if two put it in opposite orders, each by more than any stated margin, and it's otherwise too close to tell if one is within that margin. Signs are counted likewise. A percentage is null where the mean size is within the margin. Agreement between methods doesn't show that they're right.", "quantities": [{"quantity": "the added specific resistance at 300 K, in fΩ m²", "methods_and_checks": ["Plane-wave DFT, of one flat boundary in a small repeat, which r²SCAN relaxed from learned potentials' proposals. Clean, it has about 9.7 fΩ m² in r²SCAN. A resistance is from the Landauer transmission, and leaves out the perfect crystals' ballistic one. We found no usable measurement of what a known amount of an impurity adds to a boundary's resistance. On elemental metals' clean boundaries this method missed its lab check, as in earlier studies, since real polycrystals resisted up to several times as much. These energies haven't been compared with measurements."], "members": [{"member": "Al in place of Ir", "note": "The added resistance includes any change of the host's own form, which wasn't told apart from the guests' effect. In r²SCAN, PBEsol, LAK and PBEsol+SOC: a crystal's potential in the slab strays from its bulk's by over 0.15 eV somewhere, so the slab may be too short.", "r²SCAN": -1.0, "PBEsol": -1.12, "LAK": -0.94, "PBEsol+SOC": -1.0}, {"member": "Ir in place of Al", "note": "The added resistance includes any change of the host's own form, which wasn't told apart from the guests' effect. Fewer than two of the independent searches ended on a form that r²SCAN puts within 0.03 J/m² of this one, so a lower one may well exist. In r²SCAN, PBEsol, LAK and PBEsol+SOC: a crystal's potential in the slab strays from its bulk's by over 0.15 eV somewhere, so the slab may be too short.", "r²SCAN": -0.83, "PBEsol": -0.88, "LAK": -0.84, "PBEsol+SOC": -0.84}], "agreement": {"margin": 0.2, "all methods": {"on_each_member's_sign": {"agree": 2, "disagree": 0}, "on_each_pair's_order": {"agree": 0, "disagree": 0, "too_close_to_tell": 1}}, "PBEsol against r²SCAN": {"on_each_member's_sign": {"agree": 2, "disagree": 0}, "on_each_pair's_order": {"agree": 0, "disagree": 0, "too_close_to_tell": 1}, "mean_difference": -0.085, "mean_absolute_difference_as_percent_of_the_mean_size": 9.3, "mean_absolute_difference_in_changes_between_members_as_percent_of_their_mean_size": null}, "LAK against r²SCAN": {"on_each_member's_sign": {"agree": 2, "disagree": 0}, "on_each_pair's_order": {"agree": 0, "disagree": 0, "too_close_to_tell": 1}, "mean_difference": 0.025, "mean_absolute_difference_as_percent_of_the_mean_size": 3.8, "mean_absolute_difference_in_changes_between_members_as_percent_of_their_mean_size": null}, "PBEsol+SOC against r²SCAN": {"on_each_member's_sign": {"agree": 2, "disagree": 0}, "on_each_pair's_order": {"agree": 0, "disagree": 0, "too_close_to_tell": 1}, "mean_difference": -0.005, "mean_absolute_difference_as_percent_of_the_mean_size": 0.5, "mean_absolute_difference_in_changes_between_members_as_percent_of_their_mean_size": null}}}, {"quantity": "the segregation energy from the bulk, in eV for each guest, which favours the boundary if negative", "methods_and_checks": ["Plane-wave DFT, of one flat boundary in a small repeat, which r²SCAN relaxed from learned potentials' proposals. Clean, it has about 9.7 fΩ m² in r²SCAN. A resistance is from the Landauer transmission, and leaves out the perfect crystals' ballistic one. We found no usable measurement of what a known amount of an impurity adds to a boundary's resistance. On elemental metals' clean boundaries this method missed its lab check, as in earlier studies, since real polycrystals resisted up to several times as much. These energies haven't been compared with measurements."], "members": [{"member": "Al in place of Ir", "note": "The added resistance includes any change of the host's own form, which wasn't told apart from the guests' effect. In r²SCAN, PBEsol, LAK and PBEsol+SOC: a crystal's potential in the slab strays from its bulk's by over 0.15 eV somewhere, so the slab may be too short.", "r²SCAN": -2.6, "PBEsol": -2.48, "RPBE": -2.37}, {"member": "Ir in place of Al", "note": "The added resistance includes any change of the host's own form, which wasn't told apart from the guests' effect. Fewer than two of the independent searches ended on a form that r²SCAN puts within 0.03 J/m² of this one, so a lower one may well exist. In r²SCAN, PBEsol, LAK and PBEsol+SOC: a crystal's potential in the slab strays from its bulk's by over 0.15 eV somewhere, so the slab may be too short.", "r²SCAN": -2.32, "PBEsol": -2.01, "RPBE": -1.95}], "agreement": {"margin": 0.1, "all methods": {"on_each_member's_sign": {"agree": 2, "disagree": 0}, "on_each_pair's_order": {"agree": 1, "disagree": 0}}, "PBEsol against r²SCAN": {"on_each_member's_sign": {"agree": 2, "disagree": 0}, "on_each_pair's_order": {"agree": 1, "disagree": 0}, "mean_difference": 0.215, "mean_absolute_difference_as_percent_of_the_mean_size": 8.7, "mean_absolute_difference_in_changes_between_members_as_percent_of_their_mean_size": 67.9}, "RPBE against r²SCAN": {"on_each_member's_sign": {"agree": 2, "disagree": 0}, "on_each_pair's_order": {"agree": 1, "disagree": 0}, "mean_difference": 0.3, "mean_absolute_difference_as_percent_of_the_mean_size": 12.2, "mean_absolute_difference_in_changes_between_members_as_percent_of_their_mean_size": 50.0}}}]}